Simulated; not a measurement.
{"formula": "C8H10Br2N6Zn", "space_group": "P-1", "property": "orbital make-up of the electronic states", "method": {"name": "r²SCAN+rVV10, with Löwdin's projections of the states", "program": "our DFT code", "known_error": "In our tests on 61 crystals, our DFT code and VASP agreed within 0.05 eV on a centre and 1 point on a share nine times in ten, but another choice of orbitals often changes a share by 10 to 60% of itself, and typically moves a centre by 0.1 eV, or by 0.3 for an early metal's d and 0.7 for a metal's p."}, "notes": ["Our DFT code projects the states on free atoms' orbitals, made orthogonal by Löwdin's method, and our own script averages over energy, so counts and shares are approximate.", "A shell's centre is the mean energy of the middle 80% of its filled states, over all its element's atoms, and its marks are the means around their 10% and 90% points. Its count includes its share of the bonds, so a formally empty shell has one too.", "In our tests against measurement (in arXiv:1505.05245 and arXiv:2007.11150), r²SCAN put the d states of Zn and Cd 1.6 to 3.2 eV too high.", "Energies are from the valence-band top, and states are counted down to −12 eV, or −17 for Zn 3d. A shell may have gaps between its marks, so its centre is a mean and needn't be a level. Weight in a distant band can pull a mark far out, and the centre too.", "The shares of the highest filled and the lowest empty state are means over any states that are degenerate with them. Those within 0.3 eV can differ, since a flatter band nearby can outweigh that state.", "The rest of the states lies in shells that aren't named, such as most elements' outer s, or in no orbital, as between the atoms. Most metals' empty p shells aren't projected on, so their neighbours' counts and shares take in part of that weight.", "These states are calculated without spin–orbit coupling, which would split Br 4p.", "The remaining notes are on the crystal's structure and ground state.", "In a crystal of molecules, the gap in r²SCAN+rVV10 was typically 35 to 45% narrower than by G₀W₀ in our tests."], "caution": "Some of these results are doubtful; see the notes after them.", "structure": {"cell": {"a": 6.566, "b": 7.246, "c": 15.152, "alpha": 79.89, "beta": 83.37, "gamma": 62.41}, "sites": [["Zn", "2i", 0.2322, 0.4236, 0.2552], ["C", "2i", 0.0049, 0.7325, 0.5901], ["C", "2i", 0.0347, 0.7479, 0.9814], ["C", "2i", 0.0968, 0.5844, 0.8532], ["C", "2i", 0.1634, 0.3709, 0.6256], ["C", "2i", 0.1899, 0.6177, 0.922], ["C", "2i", 0.2663, 0.5283, 0.4909], ["C", "2i", 0.2709, 0.2023, 0.0957], ["C", "2i", 0.2994, 0.3448, 0.5481], ["N", "2i", 0.0125, 0.5615, 0.6467], ["N", "2i", 0.1326, 0.0756, 0.3895], ["N", "2i", 0.1263, 0.7184, 0.5113], ["N", "2i", 0.131, 0.329, 0.1566], ["N", "2i", 0.1913, 0.1631, 0.0266], ["N", "2i", 0.4979, 0.1152, 0.103], ["H", "2i", 0.1252, -0.0503, 0.4305], ["H", "2i", 0.0938, 0.7814, 0.0381], ["H", "2i", 0.2072, 0.0545, 0.3277], ["H", "2i", 0.1669, 0.2373, 0.6721], ["H", "2i", 0.2057, 0.4853, 0.8037], ["H", "2i", 0.374, 0.5455, 0.9286], ["H", "2i", 0.3567, 0.5213, 0.4258], ["H", "2i", 0.4182, 0.1904, 0.5314], ["H", "2i", 0.3964, 0.9848, 0.9412], ["H", "2i", 0.4357, 0.8763, 0.8415], ["Br", "2i", 0.2088, 0.7627, 0.2093], ["Br", "2i", 0.4007, 0.8117, 0.6892]], "relaxed_in": "r²SCAN+rVV10", "starting_structure": "a measured one from the Crystallography Open Database"}, "values": {"filled_shells": {"Zn 3d": {"electrons_per_atom": 10.0, "centre_eV": -5.43, "lower_mark_eV": -6.2, "upper_mark_eV": -4.1}, "C 2p": {"electrons_per_atom": 2.6, "centre_eV": -5.63, "lower_mark_eV": -10.2, "upper_mark_eV": -1.8}, "N 2p": {"electrons_per_atom": 3.9, "centre_eV": -4.84, "lower_mark_eV": -10.2, "upper_mark_eV": -0.7}, "H 1s": {"electrons_per_atom": 0.6, "centre_eV": -6.68, "lower_mark_eV": -10.5, "upper_mark_eV": -3.8}, "Br 4p": {"electrons_per_atom": 5.7, "centre_eV": -1.12, "lower_mark_eV": -2.9, "upper_mark_eV": -0.5}}, "shares_within_0.3_eV_of_the_valence_band_top_percent": {"N 2p": 57, "C 2p": 29, "Br 4p": 12, "the rest": 1}, "shares_within_0.3_eV_of_the_conduction_band_bottom_percent": {"C 2p": 62, "N 2p": 32, "Br 4p": 1, "the rest": 5}, "shares_of_the_highest_filled_state_percent": {"N 2p": 58, "C 2p": 29, "Br 4p": 11, "the rest": 1}, "shares_of_the_lowest_empty_state_percent": {"C 2p": 62, "N 2p": 31, "Br 4p": 1, "the rest": 6}}, "ground_state": {"method": "r²SCAN+rVV10", "program": "our DFT code", "energy_above_hull_meV_per_atom": 152, "magnetic_order": "none"}, "notes_on_the_results": {"notes": ["What a shell has below the lowest energy that is counted, as in the 2s bands of N, O and F, is left out, so its count can be short. That limit may run through a band here, so the marks and centres of C 2p, N 2p and H 1s may depend on it.", "The remaining notes are on the crystal's structure and ground state.", "Its volume ends 6% smaller than in the measured structure from which it began. The calculation leaves out thermal and zero-point expansion."]}, "run_times": {"this_property": ["Our DFT code, r²SCAN+rVV10 single point with density of states (54 atoms, 60 k-points, 360-point k-mesh for the density of states): 5.2 min on 16 vCPUs (Intel Xeon)."]}}